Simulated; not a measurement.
{"material": "amorphous Al₀.₇Si₀.₃O₁.₂N₀.₃ on monolayer WSe₂", "family": "amorphous insulators on monolayer channels", "design": {"channel": "WSe2", "host": "Al", "guest": "Si", "share": 0.3, "nitrogen": 0.2}, "what": "one cell of amorphous Al₀.₇Si₀.₃O₁.₂N₀.₃", "formula": "Al35N15O60Si15", "method": "Quenched from the melt with the learned potential PET-MAD, which also gave the vibrations, and relaxed with its cell in r²SCAN (our DFT code). The gap with vibrations is from one snapshot, so its difference from the gap at rest is noisy. A gap is at Γ. It passes over one filled level for every 20 anions, and up to as many empty ones that are spread over fewer than ten atoms. Our DFT code is version 0.2.0, and VASP is version 6.6.1, in our patched build r10. PET-MAD gives forces in two ways, as the gradient of its energy and by a quicker direct prediction, which needn't agree with it. This cell was quenched with the gradient, and the glasses in the method's own check against measurements with the direct forces. The optical permittivity is from r²SCAN in VASP.", "check_against_measurements": {"summary": "This method failed its check, against 20 barriers for holes by photoemission on MoS₂ and WS₂ of one or more layers. A change of insulator was 1.31 eV off (root mean square), where 0.5 was allowed and predicting no change gives 1.28. The values were 1.0 eV off, and the worst, one each of TiO₂ and ZnO, 2.5 eV. Three changes of channel on silica were 0.95 eV off, against 0.57. Six conduction edges by internal photoemission were from 0.4 eV too low to 1.4 eV too high. These figures are from before hydrogen was tethered to the anions in the melt. The channel's gap, which the barrier for electrons subtracts, is unchecked, as are the density, the permittivity and the bonds.", "properties": {}}, "caveats": ["By our own rule, a cell is partly crystallised if its cations' strongest Bragg peak is over half a perfect crystal's. Glassy ones have 0.15 to 0.4 of it, and some lie between.", "The hybrid's gaps of these glasses can miss those of real films by about 2 eV either way. Silica's is 9.9 eV against a measured 8.9 (Afanas'ev and Stesmans, 2000)."], "quench_ps": 14.4, "partly_crystallised": false, "density_g_cm3": 2.739, "optical_permittivity_zz": 2.732, "gap_ev": {"r2scan": 4.254, "hse06": 5.264, "dielectric_dependent_pbe0": 7.064, "dielectric_dependent_pbe0_with_vibrations": 6.806}, "cations": {"Al": {"anions_around": 4.286, "median_bond_angstrom": 1.821}, "Si": {"anions_around": 4.0, "median_bond_angstrom": 1.665}}, "largest_force_left_ev_angstrom": 0.023, "structure_from_learned_potential": {"lattice_angstrom": [[11.556, 0.0, 0.0], [0.0, 11.556, 0.0], [0.0, 0.0, 11.556]], "sites_fractional": [["Al", 0.828, 0.0339, 0.0586], ["O", 0.997, 0.4738, 0.9746], ["O", 0.6559, 0.2607, 0.5655], ["O", 0.5086, 0.9115, 0.6719], ["Al", 0.4489, 0.5048, 0.3415], ["N", 0.3962, 0.7712, 0.5199], ["O", 0.0546, 0.4834, 0.6066], ["Al", 0.1041, 0.6856, 0.4814], ["O", 0.8242, 0.1627, 0.4544], ["Si", 0.7461, 0.2947, 0.4698], ["Al", 0.8087, 0.889, 0.8274], ["O", 0.8356, 0.932, 0.433], ["O", 0.0113, 0.6664, 0.8234], ["Al", 0.2184, 0.7758, 0.0295], ["N", 0.3932, 0.4768, 0.8576], ["Si", 0.3134, 0.8496, 0.4325], ["O", 0.9963, 0.3241, 0.371], ["N", 0.455, 0.0725, 0.1508], ["O", 0.285, 0.1293, 0.3399], ["O", 0.1029, 0.2663, 0.0041], ["N", 0.9367, 0.6759, 0.1018], ["Al", 0.678, 0.6049, 0.2123], ["O", 0.4962, 0.56, 0.4838], ["Si", 0.8884, 0.7799, 0.2001], ["O", 0.445, 0.2725, 0.6328], ["Al", 0.5105, 0.8459, 0.2552], ["O", 0.8288, 0.3934, 0.5214], ["O", 0.6123, 0.9449, 0.3225], ["Si", 0.4939, 0.5514, 0.7768], ["O", 0.5365, 0.7155, 0.3279], ["Al", 0.1962, 0.0808, 0.4659], ["Al", 0.6686, 0.1454, 0.877], ["O", 0.6675, 0.0067, 0.5511], ["Al", 0.9884, 0.895, 0.4232], ["Al", 0.6531, 0.3757, 0.2213], ["O", 0.9093, 0.4213, 0.766], ["Si", 0.4808, 0.0166, 0.7587], ["Al", 0.3123, 0.2038, 0.6602], ["O", 0.6067, 0.6018, 0.8441], ["O", 0.0738, 0.5689, 0.3776], ["Al", 0.5867, 0.2815, 0.6946], ["Al", 0.9776, 0.1983, 0.4459], ["Al", 0.8077, 0.3766, 0.8738], ["O", 0.2156, 0.8466, 0.7416], ["O", 0.698, 0.2883, 0.8125], ["Al", 0.0539, 0.6445, 0.2231], ["O", 0.994, 0.2434, 0.5925], ["Al", 0.2965, 0.2779, 0.3904], ["O", 0.3525, 0.0611, 0.7155], ["Al", 0.3121, 0.0277, 0.2228], ["O", 0.0451, 0.0568, 0.4289], ["O", 0.7248, 0.862, 0.7126], ["N", 0.1778, 0.6678, 0.6237], ["O", 0.204, 0.3747, 0.3239], ["Si", 0.1799, 0.5263, 0.6531], ["O", 0.2562, 0.9523, 0.5018], ["Al", 0.7053, 0.8012, 0.0798], ["O", 0.974, 0.0806, 0.0294], ["Al", 0.4522, 0.9464, 0.0317], ["O", 0.3499, 0.2357, 0.0304], ["O", 0.9601, 0.8675, 0.8088], ["O", 0.239, 0.472, 0.0328], ["Al", 0.8971, 0.516, 0.0918], ["O", 0.4289, 0.6605, 0.7211], ["Al", 0.4423, 0.4222, 0.5636], ["N", 0.3573, 0.8733, 0.2907], ["Al", 0.9987, 0.1236, 0.6873], ["Al", 0.942, 0.3857, 0.6177], ["O", 0.3217, 0.8784, 0.0526], ["O", 0.7031, 0.3087, 0.342], ["O", 0.7849, 0.5127, 0.9467], ["O", 0.8458, 0.8911, 0.1118], ["N", 0.5755, 0.8825, 0.1097], ["O", 0.7688, 0.0259, 0.9099], ["O", 0.0223, 0.8053, 0.5482], ["N", 0.2981, 0.4449, 0.6284], ["O", 0.7345, 0.097, 0.1523], ["N", 0.9915, 0.7918, 0.301], ["O", 0.5764, 0.1219, 0.753], ["O", 0.5705, 0.1727, 0.9812], ["O", 0.8642, 0.2804, 0.9813], ["Si", 0.5169, 0.7028, 0.4722], ["Al", 0.9588, 0.7571, 0.9442], ["N", 0.7812, 0.762, 0.9313], ["Si", 0.2744, 0.543, 0.9198], ["Si", 0.4766, 0.2049, 0.0794], ["Si", 0.9797, 0.2059, 0.9567], ["O", 0.2413, 0.2154, 0.5251], ["O", 0.1323, 0.0627, 0.6626], ["O", 0.1823, 0.7019, 0.159], ["Si", 0.633, 0.8811, 0.6138], ["Si", 0.2952, 0.3995, 0.7712], ["O", 0.6472, 0.6511, 0.0656], ["O", 0.418, 0.3698, 0.4142], ["O", 0.1784, 0.0328, 0.1568], ["O", 0.5786, 0.5032, 0.2644], ["O", 0.7689, 0.479, 0.1744], ["O", 0.4707, 0.9709, 0.8865], ["O", 0.1918, 0.0562, 0.9097], ["O", 0.5399, 0.302, 0.157], ["O", 0.2702, 0.6792, 0.9296], ["Al", 0.7103, 0.8385, 0.3809], ["Al", 0.0186, 0.5143, 0.8308], ["O", 0.0838, 0.8468, 0.9985], ["N", 0.2605, 0.2634, 0.7949], ["Si", 0.7059, 0.6312, 0.9354], ["N", 0.1763, 0.495, 0.8061], ["Al", 0.1073, 0.415, 0.0641], ["O", 0.984, 0.1783, 0.8235], ["Al", 0.6092, 0.0274, 0.1899], ["Al", 0.3187, 0.7437, 0.6604], ["Al", 0.2394, 0.2051, 0.937], ["Al", 0.2867, 0.7184, 0.2651], ["N", 0.6396, 0.7756, 0.5127], ["N", 0.0318, 0.4745, 0.1894], ["O", 0.5456, 0.4506, 0.6863], ["O", 0.8818, 0.041, 0.6362], ["O", 0.2057, 0.7586, 0.3931], ["Al", 0.2177, 0.9969, 0.7662], ["N", 0.7513, 0.746, 0.2498], ["Si", 0.0762, 0.4286, 0.3225], ["O", 0.3449, 0.5865, 0.281], ["Al", 0.114, 0.9948, 0.0315], ["Al", 0.067, 0.7797, 0.7123], ["Si", 0.7991, 0.0382, 0.5261]]}, "structure_after_r2scan": {"lattice_angstrom": [[11.637, -0.205, 0.073], [-0.205, 11.315, -0.105], [0.073, -0.105, 11.68]], "sites_fractional": [["Al", 0.8235, 0.0403, 0.0595], ["O", 0.0002, 0.4775, 0.9741], ["O", 0.6515, 0.2601, 0.5639], ["O", 0.5093, 0.906, 0.6794], ["Al", 0.4552, 0.5058, 0.3409], ["N", 0.3946, 0.7787, 0.5207], ["O", 0.0583, 0.4854, 0.6019], ["Al", 0.1047, 0.6771, 0.4863], ["O", 0.8245, 0.159, 0.4587], ["Si", 0.7467, 0.2908, 0.4719], ["Al", 0.8112, 0.8919, 0.8311], ["O", 0.8314, 0.9238, 0.435], ["O", 0.0119, 0.6678, 0.8229], ["Al", 0.2157, 0.7815, 0.0359], ["N", 0.3922, 0.4845, 0.8543], ["Si", 0.3113, 0.8473, 0.4314], ["O", 0.9934, 0.3175, 0.3657], ["N", 0.4577, 0.0721, 0.149], ["O", 0.2861, 0.128, 0.325], ["O", 0.1027, 0.2697, 0.0002], ["N", 0.9354, 0.6774, 0.1018], ["Al", 0.6862, 0.5995, 0.2053], ["O", 0.4899, 0.5619, 0.4849], ["Si", 0.8881, 0.7838, 0.1996], ["O", 0.4379, 0.266, 0.629], ["Al", 0.5083, 0.8461, 0.2573], ["O", 0.8326, 0.3914, 0.5239], ["O", 0.6125, 0.9489, 0.3238], ["Si", 0.4952, 0.5569, 0.773], ["O", 0.5418, 0.7245, 0.338], ["Al", 0.1972, 0.0776, 0.4424], ["Al", 0.666, 0.1493, 0.8765], ["O", 0.672, 0.0082, 0.5639], ["Al", 0.983, 0.8882, 0.4272], ["Al", 0.6574, 0.3704, 0.227], ["O", 0.915, 0.4193, 0.7647], ["Si", 0.4768, 0.0133, 0.7637], ["Al", 0.2995, 0.1922, 0.6558], ["O", 0.6085, 0.6071, 0.8414], ["O", 0.068, 0.5661, 0.3767], ["Al", 0.5797, 0.2787, 0.6915], ["Al", 0.9782, 0.1948, 0.4466], ["Al", 0.8092, 0.3761, 0.8688], ["O", 0.2141, 0.8479, 0.7462], ["O", 0.6979, 0.29, 0.8064], ["Al", 0.0484, 0.6477, 0.2257], ["O", 0.9984, 0.2432, 0.5909], ["Al", 0.2941, 0.2779, 0.3822], ["O", 0.3523, 0.0554, 0.7212], ["Al", 0.3092, 0.0157, 0.208], ["O", 0.0434, 0.0524, 0.4264], ["O", 0.723, 0.8615, 0.7219], ["N", 0.1822, 0.6705, 0.6242], ["O", 0.2013, 0.3752, 0.3214], ["Si", 0.1828, 0.5268, 0.653], ["O", 0.2472, 0.9514, 0.4945], ["Al", 0.7053, 0.8008, 0.0835], ["O", 0.9704, 0.0845, 0.0278], ["Al", 0.4574, 0.9448, 0.0343], ["O", 0.351, 0.236, 0.0329], ["O", 0.9616, 0.8719, 0.81], ["O", 0.2397, 0.4768, 0.0278], ["Al", 0.8997, 0.5137, 0.0895], ["O", 0.4333, 0.667, 0.7175], ["Al", 0.439, 0.4169, 0.5615], ["N", 0.3561, 0.8693, 0.291], ["Al", 0.0066, 0.1235, 0.685], ["Al", 0.9444, 0.3854, 0.6172], ["O", 0.3209, 0.888, 0.0681], ["O", 0.7069, 0.3038, 0.3448], ["O", 0.7868, 0.5139, 0.9398], ["O", 0.8456, 0.8973, 0.1157], ["N", 0.5757, 0.8804, 0.1123], ["O", 0.7654, 0.0305, 0.9125], ["O", 0.0207, 0.7974, 0.5481], ["N", 0.2979, 0.4449, 0.6278], ["O", 0.7324, 0.107, 0.1522], ["N", 0.9901, 0.7922, 0.2992], ["O", 0.5719, 0.1226, 0.7563], ["O", 0.5708, 0.1827, 0.9808], ["O", 0.8645, 0.2817, 0.9758], ["Si", 0.5134, 0.7071, 0.4786], ["Al", 0.9578, 0.7589, 0.9439], ["N", 0.7846, 0.7651, 0.9348], ["Si", 0.276, 0.5503, 0.9171], ["Si", 0.4765, 0.2066, 0.0804], ["Si", 0.9793, 0.2083, 0.9517], ["O", 0.2398, 0.2107, 0.5149], ["O", 0.1439, 0.0737, 0.6732], ["O", 0.1809, 0.7001, 0.1609], ["Si", 0.6347, 0.8798, 0.6233], ["Si", 0.2959, 0.4007, 0.7685], ["O", 0.6491, 0.6448, 0.0635], ["O", 0.4172, 0.3685, 0.4103], ["O", 0.1684, 0.0278, 0.1614], ["O", 0.5902, 0.5031, 0.2742], ["O", 0.7711, 0.4716, 0.1678], ["O", 0.4673, 0.9669, 0.8903], ["O", 0.1895, 0.0586, 0.9169], ["O", 0.5379, 0.3046, 0.1635], ["O", 0.2727, 0.6892, 0.9329], ["Al", 0.6985, 0.8315, 0.3803], ["Al", 0.0224, 0.5147, 0.8319], ["O", 0.0835, 0.8473, 0.9994], ["N", 0.2623, 0.262, 0.7943], ["Si", 0.7079, 0.6309, 0.9331], ["N", 0.178, 0.4978, 0.8044], ["Al", 0.1078, 0.4196, 0.062], ["O", 0.983, 0.1765, 0.8205], ["Al", 0.609, 0.0323, 0.1939], ["Al", 0.3219, 0.7497, 0.6621], ["Al", 0.2419, 0.2114, 0.9376], ["Al", 0.2865, 0.7104, 0.2639], ["N", 0.6388, 0.7746, 0.5205], ["N", 0.0302, 0.4728, 0.1877], ["O", 0.5416, 0.4516, 0.6832], ["O", 0.8932, 0.0337, 0.63], ["O", 0.2079, 0.7457, 0.3939], ["Al", 0.2162, 0.9989, 0.776], ["N", 0.7505, 0.7459, 0.2471], ["Si", 0.0736, 0.4259, 0.3183], ["O", 0.3587, 0.5855, 0.2713], ["Al", 0.105, 0.0001, 0.0346], ["Al", 0.068, 0.7788, 0.7131], ["Si", 0.8025, 0.0321, 0.5288]]}, "run_times": ["r²SCAN and HSE06 on the channel in our DFT code, 2 runs (3 to 12 atoms): 24 to 45 s each on 16 vCPUs (AMD EPYC, Intel Xeon).", "melt and quench of the film with PET-MAD, 16 runs (162 atoms): 1,344 to 4,142 s each on 4 vCPUs (AMD EPYC, Intel Xeon).", "relaxation of the sheet on the film with PET-MAD and D3, 16 runs (198 atoms): 381 to 976 s each on 4 vCPUs (AMD EPYC).", "r²SCAN+rVV10 relaxation of the stack in our DFT code, 16 runs (198 atoms): 73 to 324 s each on 16 vCPUs (AMD EPYC, Intel Xeon).", "melt, quench and vibrations of the glass with PET-MAD, on its energy's gradient, 6 runs (125 atoms): 3,963 to 4,292 s each on 4 vCPUs (AMD EPYC).", "r²SCAN relaxation of the glass in our DFT code, 6 runs (125 atoms): 87 to 322 s each on 16 vCPUs (AMD EPYC).", "levels of the glass in our DFT code, once with HSE06 and twice with dielectric-dependent PBE0, 6 runs (125 atoms): 143 to 251 s each on 16 vCPUs (AMD EPYC, Intel Xeon)."]}